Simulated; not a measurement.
{"material": "amorphous Si₅₆B₄₄ at 2.219 g/cm³", "family": "covalent amorphous films", "design": {"base": "B", "second": "Si", "second_percent": 56, "third": null, "third_percent": 0, "fourth": null, "fourth_percent": 0, "packing": 94}, "nominal_atomic_percent": {"B": 44.0, "Si": 56.0}, "method": "One cell of this glass, which learned potentials quenched from the melt and DFT then relaxed. One cell's values scatter about the glass's. Springs hindered gas molecules from forming while it was hot, and where there is Si they also hinder any O from bonding to C or H. The density is an input. So fast a quench leaves far more dangling bonds than a real film has, and the composition may really crystallise or unmix. VASP then calculated the cells in r²SCAN+rVV10 at one k-point, without spin. A cell counts as relaxed if no force is over 0.15 eV/Å. A learned potential proposes how the ions follow a strain or a field, and directions in which it slides are pinned. That can leave one cell's modulus a fifth too high. The moduli are Voigt's averages, an upper bound. Neighbours are counted within 0.4 Å of the sum of their covalent radii but not across four-membered rings, and their means are over the atoms other than hydrogen. The mean bond length averages each kind of bond's median, and leaves out bonds to hydrogen. The formation energy is from the elements' crystals and molecules, whose runs had their own cutoff and k-meshes, with no correction. The electrons' responses are plain r²SCAN's. The spectrum is of independent electrons on a finer mesh, with the empty bands raised by HSE06's shift. The index is at 633 nm, from ε∞ in a finite field, with that spectrum's dispersion. A defect's absorption can pull a cell's index below √ε∞.", "check_against_measurements": {"summary": "Against measurements on deposited films, at their measured densities, this method's mean error, and its root-mean-square error in a change, were: Young's modulus 15% high and 31% (9 cases, and 4 with no value); index 31% high and 76% (10 cases, and 7 with no value); dielectric constant κ 4% low and 23% (13 cases, and 1 with no value). Over amorphous materials of all sorts, they were 1% high and 2% for 50 bond lengths, and 1% high and 13% for 53 coordination numbers. The index did no better than predicting no change. No formation energy or thermal conductivity was compared.", "properties": {"Young's modulus": {"bar": "missed, with an error in a change of 31%, against a bar of 22% and 143% for predicting no change", "least_change_taken_as_resolved": "37%"}, "dielectric constant κ": {"bar": "missed, with an error in a change of 23%, against a bar of 15% and 40% for predicting no change", "least_change_taken_as_resolved": "27%"}, "mean bond length": {"bar": "missed, with an error in a change of 2.7% among films, against a bar of 2% and 22% for predicting no change", "least_change_taken_as_resolved": "4%"}, "mean coordination number": {"bar": "missed, with an error in a change of 13% (15% among films), against a bar of 10% and 69% for predicting no change", "least_change_taken_as_resolved": "17%"}}, "failed": {"refractive index": "an error in a change of 76%, against a bar of 3.5% and 18% for predicting no change"}}, "atoms_in_the_cell": {"B": 44, "Si": 56}, "density_g_per_cm3": 2.219, "youngs_modulus_gpa": 151.052, "mean_coordination": 4.62, "mean_bond_length_angstrom": 2.083, "formation_energy_ev_per_atom": 0.303, "pressure_gpa": -4.501, "bulk_modulus_gpa": 89.254, "shear_modulus_gpa": 62.012, "hse06_gap_between_levels_at_gamma_ev": 0.412, "failures": ["It gave no response to a field. Its gap in r²SCAN is under 0.25 eV, which is too narrow for a finite field."], "structure_from_the_learned_potential": {"cubic_cell_side_angstrom": 11.53, "positions_angstrom": {"B": [[7.418, 0.744, 4.101], [3.792, 1.144, 2.073], [3.4, 4.976, 5.033], [1.413, 8.464, 10.692], [7.822, 3.247, 6.316], [4.398, 1.215, 3.822], [2.177, 9.428, 2.521], [8.642, 9.052, 7.844], [8.289, 3.463, 4.625], [9.21, 2.298, 5.76], [10.009, 8.084, 7.484], [7.953, 1.523, 6.801], [8.867, 1.857, 4.105], [2.197, 4.605, 6.278], [6.342, 2.239, 6.391], [3.434, 9.882, 3.608], [2.297, 3.647, 4.81], [9.811, 7.691, 5.702], [1.708, 10.082, 9.922], [0.626, 4.209, 5.575], [1.216, 6.932, 4.713], [5.585, 8.88, 5.375], [8.395, 7.992, 6.575], [8.342, 6.452, 5.952], [4.4, 8.478, 4.125], [10.903, 7.216, 4.416], [5.688, 7.93, 2.567], [7.284, 2.44, 3.555], [6.821, 0.638, 5.759], [6.131, 8.925, 3.784], [9.312, 9.328, 6.13], [3.91, 11.291, 4.52], [5.942, 1.74, 4.565], [2.492, 6.301, 5.909], [4.2, 11.266, 2.823], [10.956, 10.562, 4.218], [3.104, 10.215, 9.021], [8.652, 0.619, 5.396], [9.764, 10.794, 5.391], [0.153, 5.634, 4.426], [10.246, 5.961, 3.3], [0.81, 5.855, 6.129], [3.953, 9.791, 5.329], [6.56, 3.373, 5.02]], "Si": [[6.12, 7.919, 10.307], [10.167, 10.599, 7.481], [6.321, 4.908, 8.778], [7.315, 5.94, 10.741], [2.617, 4.773, 9.906], [10.441, 7.856, 2.376], [1.133, 4.704, 1.502], [2.468, 1.557, 4.851], [5.644, 10.862, 1.391], [8.516, 5.46, 4.155], [1.654, 3.22, 11.366], [4.997, 8.663, 0.766], [6.304, 7.15, 6.175], [3.091, 7.313, 7.566], [11.329, 1.986, 10.85], [4.182, 4.627, 0.312], [1.659, 6.933, 9.371], [11.004, 8.138, 11.484], [6.671, 0.984, 0.05], [10.568, 2.081, 3.053], [9.995, 5.019, 8.864], [1.547, 1.449, 7.108], [5.27, 6.945, 8.306], [10.392, 5.089, 1.392], [9.585, 10.037, 2.615], [6.424, 4.817, 1.013], [0.679, 0.526, 3.614], [6.447, 6.077, 3.004], [5.049, 1.43, 9.917], [7.258, 9.664, 9.251], [3.708, 2.254, 0.346], [2.022, 11.378, 1.827], [11.402, 6.58, 7.802], [10.174, 10.348, 0.283], [9.776, 2.804, 0.999], [2.615, 8.346, 0.84], [5.593, 10.671, 6.329], [2.79, 9.539, 6.986], [2.855, 3.467, 7.864], [5.027, 10.792, 8.683], [11.11, 2.706, 6.486], [3.193, 6.784, 3.956], [5.413, 5.081, 4.907], [0.624, 8.944, 3.781], [2.9, 6.143, 1.689], [8.179, 4.939, 7.341], [7.276, 10.518, 3.069], [8.958, 0.946, 8.501], [0.655, 3.769, 3.569], [10.498, 2.713, 8.797], [9.676, 6.182, 10.941], [7.404, 2.729, 1.494], [1.063, 10.722, 7.997], [5.192, 2.896, 8.03], [8.368, 11.311, 10.498], [0.749, 11.347, 11.265]]}}, "structure_relaxed_by_dft": {"cubic_cell_side_angstrom": 11.53, "positions_angstrom": {"B": [[7.415, 0.732, 4.082], [3.766, 1.111, 2.034], [3.426, 5.023, 5.019], [1.386, 8.465, 10.711], [7.837, 3.229, 6.306], [4.395, 1.232, 3.847], [2.234, 9.442, 2.513], [8.638, 9.044, 7.883], [8.315, 3.441, 4.603], [9.216, 2.282, 5.736], [9.986, 8.021, 7.477], [7.966, 1.497, 6.78], [8.882, 1.828, 4.083], [2.235, 4.629, 6.292], [6.35, 2.232, 6.372], [3.462, 9.919, 3.628], [2.285, 3.741, 4.771], [9.777, 7.715, 5.672], [1.73, 10.068, 10.039], [0.647, 4.238, 5.577], [1.243, 6.977, 4.787], [5.576, 8.892, 5.406], [8.373, 7.938, 6.626], [8.364, 6.424, 5.952], [4.402, 8.456, 4.116], [10.885, 7.241, 4.409], [5.642, 7.948, 2.578], [7.29, 2.429, 3.535], [6.828, 0.624, 5.736], [6.13, 8.874, 3.82], [9.298, 9.321, 6.19], [3.979, 11.286, 4.552], [5.951, 1.758, 4.556], [2.541, 6.323, 5.984], [4.236, 11.289, 2.857], [11.093, 10.514, 4.278], [2.96, 10.196, 8.955], [8.665, 0.594, 5.367], [9.76, 10.736, 5.312], [0.215, 5.669, 4.478], [10.329, 5.924, 3.306], [0.859, 5.86, 6.189], [3.94, 9.762, 5.328], [6.586, 3.377, 5.008]], "Si": [[6.128, 7.925, 10.358], [10.154, 10.533, 7.572], [6.3, 4.898, 8.793], [7.296, 5.93, 10.754], [2.583, 4.755, 9.9], [10.596, 7.856, 2.401], [1.129, 4.709, 1.473], [2.469, 1.621, 4.714], [5.637, 10.865, 1.356], [8.578, 5.423, 4.144], [1.663, 3.206, 11.372], [4.96, 8.678, 0.764], [6.289, 7.163, 6.254], [3.085, 7.324, 7.659], [11.323, 2.009, 10.848], [4.179, 4.634, 0.268], [1.605, 6.901, 9.42], [10.973, 8.171, 11.489], [6.644, 0.996, 0.021], [10.566, 2.076, 3.007], [9.982, 5.021, 8.871], [1.595, 1.532, 6.999], [5.26, 6.957, 8.37], [10.392, 5.111, 1.325], [9.551, 9.955, 2.634], [6.416, 4.826, 1.03], [0.672, 0.521, 3.532], [6.503, 6.099, 3.012], [5.005, 1.426, 9.908], [7.213, 9.669, 9.277], [3.706, 2.242, 0.336], [2.012, 11.363, 1.744], [11.4, 6.56, 7.831], [10.126, 10.382, 0.301], [9.753, 2.846, 0.986], [2.599, 8.339, 0.826], [5.55, 10.71, 6.304], [2.724, 9.487, 6.911], [2.882, 3.488, 7.865], [4.957, 10.798, 8.645], [11.103, 2.722, 6.463], [3.155, 6.76, 3.914], [5.472, 5.127, 4.945], [0.747, 8.868, 3.917], [2.873, 6.141, 1.644], [8.156, 4.91, 7.365], [7.248, 10.483, 3.059], [8.956, 0.951, 8.487], [0.545, 3.812, 3.544], [10.517, 2.713, 8.786], [9.646, 6.228, 10.945], [7.385, 2.732, 1.483], [1.115, 10.827, 7.805], [5.196, 2.889, 8.01], [8.354, 11.331, 10.487], [0.682, 11.371, 11.265]]}}, "run_times": ["melt and quenches on learned NEPs in LAMMPS, and an anneal on PET-MAD-S 1.6, 6 runs (100 atoms): 4,074 to 4,833 s each on 4 vCPUs (AMD EPYC).", "r²SCAN+rVV10 relaxation in VASP, 6 runs (100 atoms): 346 to 1,062 s each on 16 vCPUs (AMD EPYC, Intel Xeon).", "r²SCAN response to a field in VASP (100 atoms): 1,146 s on 16 vCPUs (AMD EPYC).", "r²SCAN+rVV10 force constants in VASP (100 atoms): 519 s on 16 vCPUs (AMD EPYC).", "r²SCAN+rVV10 elastic constants in VASP, 6 runs (100 atoms): 413 to 993 s each on 16 vCPUs (AMD EPYC, Intel Xeon).", "HSE06 levels in VASP, 4 runs (100 atoms): 51 to 84 s each on 16 vCPUs (AMD EPYC, Intel Xeon).", "r²SCAN optical spectrum in VASP, 4 runs (100 atoms): 269 to 385 s each on 16 vCPUs (AMD EPYC).", "r²SCAN response to a field in VASP, with no result, 3 runs: 50 to 3,121 s each on 16 vCPUs (AMD EPYC)."]}